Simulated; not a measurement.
{"formula": "La6Cu5Ga", "space_group": "Cmmm", "property": "electric field gradients and quadrupole couplings", "method": {"name": "r²SCAN", "program": "dft", "known_error": "In our tests on 74 crystals, 83 quadrupole couplings of various elements lay typically 10% from the measured ones, and within 25% four times in five, though small ones can be far off."}, "caution": "Some of these results are doubtful; see the notes after them.", "values": {"sites": null}, "structure": {"cell": {"a": 5.145, "b": 15.572, "c": 7.386}, "sites": [["La", "4k", 0, 0, 0.2389], ["La", "8n", 0, 0.3294, 0.2516], ["Cu", "2b", 0.5, 0, 0], ["Cu", "4i", 0, 0.167, 0], ["Cu", "4j", 0, 0.1543, 0.5], ["Ga", "2c", 0.5, 0, 0.5]], "relaxed_in": "r²SCAN", "starting_structure": "a calculated one from the Alexandria database"}, "ground_state": {"method": "r²SCAN", "program": "dft", "energy_above_hull_meV_per_atom": 60, "magnetic_order": "none"}, "notes_on_the_results": {"notes": ["The gradients are for atoms at rest. Vzz is the tensor's principal value of largest size, in 10²¹ V/m², and η its asymmetry. C_Q is the size of eQVzz/h, for ⁶³Cu, which has spin 3/2 and Q = −220 mb (Stone, IAEA, INDC(NDS)-0833, 2021). A site's number counts its element's sites in the structure's order. None is given as a value, since a gradient at Cu didn't settle.", "At Cu1, Vzz = +2.00 along a and η = 0.87, so ⁶³Cu has C_Q = 10.6 MHz and its NQR line at 5.94 MHz.", "At Cu2, Vzz = −0.94 along a and η = 0.19, so ⁶³Cu has C_Q = 5.00 MHz and its NQR line at 2.51 MHz.", "The gradient at Cu3 didn't settle, since its Vzz of about +0.22 changes by 0.07 on a coarser mesh of k-points.", "By Löwdin's projections, Cu1's d orbitals hold 9.71 electrons, and dxy + dx²−y² − (dxz + dyz)/2 − dz² is +0.01, with z along the axis of Vzz; Cu2's d orbitals hold 9.69 electrons, and dxy + dx²−y² − (dxz + dyz)/2 − dz² is 0.00, with z along the axis of Vzz. These counts move charge from anions to cations, so they compare only between sites with like neighbours, and to about 0.03 electron. A positive imbalance makes Vzz more positive, but uneven p orbitals, which aren't counted, often outweigh it.", "Vzz at other sites: La1 −2.22, La2 −2.90, Ga −1.84.", "At another element's site that isn't called unsure, a coarser mesh of k-points may change the gradient by up to a quarter, or by 0.04 × 10²¹ V/m² where it is small."]}, "run_times": {"this_property": ["r²SCAN single point with electric field gradients, 2 runs (12 atoms): 17 s (320 k-points) and 26 s (648 k-points) on 16 vCPUs (AMD EPYC).", "r²SCAN single point (12 atoms, 320 k-points): 23 s on 16 vCPUs (AMD EPYC).", "Together these used 18 vCPU-minutes."]}}